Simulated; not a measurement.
{"formula": "Ta6SnSb", "space_group": "Pm-3", "property": "surface energy and work function", "of": {"face": "(1 0 0)", "termination": "half a plane of Ta2Sb, with Ta at 1.31 Å beneath it as cut"}, "method": {"name": "r²SCAN on a slab", "program": "dft", "known_error": "In our r²SCAN tests, work functions were 0.2 eV too low on average and up to 0.7 (37 faces of 16 crystals), and five elements' mean surface energies within 21% of measurement; compounds' are untested."}, "notes": ["The surface stress is rough: in our test on one face of a metal, it went from 0.8 to 1.9 N/m with the mesh and the thickness.", "The cut leaves half of one plane on each side, and a face that ends in a whole plane can have very different values.", "The cut breaks 32.3 Ta–Ta (2.63 to 3.23 Å), 21.5 Ta–Sb (2.95 Å) and 7.2 Ta–Sn (2.96 Å) bonds per nm², for the two new faces together.", "The slab is bare and stoichiometric. A learned potential (PET-OMat) chose its cut and starting positions, from which r²SCAN relaxed it. A reconstruction may have been missed, and no other thickness was tried.", "The values leave out spin–orbit coupling."], "structure": {"cell": {"a": 5.282}, "sites": [["Ta", "6f", 0.2511, 0, 0.5], ["Sn", "1a", 0, 0, 0], ["Sb", "1b", 0.5, 0.5, 0.5]], "relaxed_in": "r²SCAN", "starting_structure": "a calculated one from the Open Quantum Materials Database", "slab": {"atoms": 48, "thickness_A": 15.8, "surface_cell": {"a": 5.28, "b": 10.56, "gamma": 90.0}}}, "values": {"surface_energy_J_per_m2": 2.28, "work_function_eV": 4.19, "tensile_surface_stress_averaged_over_directions_N_per_m": 1.4, "outer_atoms_move_out_from_slab_middle_A": {"Ta": -0.32, "Sb": -0.01}}, "ground_state": {"method": "r²SCAN", "program": "dft", "energy_above_hull_meV_per_atom": 0, "magnetic_order": "none"}, "notes_on_the_results": {"notes": ["Another cut of this face gives 2.36 J/m², as the mean of its two sides."]}, "run_times": {"this_property": ["The learned potential PET-OMat, first guess at the structure, which DFT may not use (8 atoms): 11 s on 4 vCPUs (AMD EPYC).", "The learned potential PET-OMat, screening and relaxations of candidate slabs, 3 runs (at most 112 atoms): from 54 s (1 face) to 98 s (9 faces) on 16 vCPUs (AMD EPYC), summing to 3.5 min.", "r²SCAN relaxation in a fixed cell, 5 runs (cell with vacuum): from 49 s (24 atoms, 35 k-points, 5 steps) to 3.8 min (48 atoms, 20 k-points, 9 steps) on 16 vCPUs (Intel Xeon), summing to 8.0 min.", "r²SCAN single point, 7 runs: from 33 s (16 atoms, 858 k-points) to 2.8 min (48 atoms, 66 k-points, cell with vacuum) on 16 vCPUs (Intel Xeon), summing to 10 min.", "r²SCAN single point, 3 runs (8 atoms): from 50 s (1,573 k-points) to 2.3 min (1,488 k-points) on 4 vCPUs (Intel Xeon), summing to 4.5 min.", "Together these used 6.1 vCPU-hours.", "These runs were for 5 cuts of its faces together."]}}